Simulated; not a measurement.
{"formula": "NiCo2IrSe8", "space_group": "P2/m", "property": "relaxed structure and formation energy", "method": {"name": "r²SCAN", "program": "dft", "known_error": "On magnetic metals in our tests, it missed measured formation enthalpies by 0.08 eV per atom and volumes by 2% on average. Its competing phases and elements may have used any of our builds. Put on one zero, their energies agreed within 0.13 meV per atom in nine of ten, but about one magnetic run in fifty ended in another state."}, "notes": ["A learned potential took the relaxation's first steps, and DFT finished it. No distortion of lower symmetry was looked for, except any that an order of spins or orbitals brings, so the crystal may be unstable against one.", "The values with spin–orbit coupling rest on a further run, with no atom moved and the spins started along c. All the others leave it out.", "The hull is built from a list of measured and predicted phases of these elements, in the same method. Most of those were relaxed by a learned potential and then loosely by DFT, which in a few left the potential's cell as it was.", "In our tests the cohesive energies of 22 transition metals missed by 0.4 eV per atom on average, and a compound carries its elements' errors in proportion.", "The states at the Fermi level are averaged over about 0.1 eV.", "A label such as Se1 counts that element's sites, in the structure's order.", "Our list of phases has no other structure of this formula, so none was compared.", "Without a U, r²SCAN can turn an insulating sulfide or selenide with moments into a metal, as r²SCAN did GaV₄S₈ in our tests, though most such metals had no gap in HSE06 either.", "r²SCAN can give a metal moments that are too large, or that the real one lacks, and can choose the wrong order."], "values": {"formation_energy_eV_per_atom": -0.339, "energy_above_hull_meV_per_atom": 15, "cohesive_energy_eV_per_atom": 3.79, "band_gap_eV": 0.0, "states_at_fermi_level_per_eV_per_atom": 0.23, "unenhanced_sommerfeld_coefficient_mJ_per_K2_per_mol_of_atoms": 0.53, "density_g_per_cm3": 7.56, "volume_Å3_per_atom": 18.3, "magnetic_order": "ferrimagnetic", "kind_of_order_is_decided_in_this_method": true, "net_moment_μB_per_formula_unit": 1.2, "formation_energy_with_spin_orbit_eV_per_atom": -0.336, "band_gap_with_spin_orbit_eV": 0.0, "states_at_fermi_level_with_spin_orbit_per_eV_per_atom": 0.23, "dimensions_of_bonding": 3, "is_polar": false, "nearest_neighbours_Å": {"Co–Se": 2.44, "Se–Se": 2.45, "Ir–Se": 2.49, "Ni–Se": 2.49}, "neighbours": {"Ni": "6 Se (2 at 2.49 and 4 at 2.50 Å) [NiSe₆ octahedron, angles 83 to 97°]", "Co": "6 Se (2 at 2.44, 2 at 2.46 and 2 at 2.48 Å) [CoSe₆ octahedron, angles 81 to 98°]", "Ir": "6 Se (2 at 2.49 and 4 at 2.50 Å) [IrSe₆ octahedron, angles 84 to 96°]", "Se1": "1 Se at 2.45 Å, 2 Co at 2.48 Å and 1 Ni at 2.49 Å", "Se2": "2 Co at 2.44 Å, 1 Se at 2.49 Å and 1 Ir at 2.49 Å", "Se3": "1 Co at 2.46 Å, 1 Se at 2.46 Å, 1 Ir at 2.50 Å and 1 Ni at 2.50 Å"}, "shortest_distances_of_other_pairs_Å": {"Co–Co": 3.68, "Ni–Ir": 3.72}, "lowest_mixture_of_other_formulas": [{"formula": "CoSe2", "space_group": "Pnnm", "share_of_atoms": 0.417, "formation_energy_eV_per_atom": -0.335, "structure_is_from": "the Materials Project"}, {"formula": "Ni3CoSe8", "space_group": "C2/m", "share_of_atoms": 0.333, "formation_energy_eV_per_atom": -0.33, "structure_is_from": "Alexandria"}, {"formula": "IrSe2", "space_group": "Pnma", "share_of_atoms": 0.25, "formation_energy_eV_per_atom": -0.416, "structure_is_from": "the Materials Project"}], "energy_above_that_mixture_meV_per_atom": 15}, "structure": {"cell": {"a": 4.923, "b": 7.447, "c": 5.991, "beta": 89.63}, "sites": [["Ni", "1a", 0, 0, 0], ["Co", "2l", 0.5, 0.2529, 0.5], ["Ir", "1b", 0, 0.5, 0], ["Se", "2m", 0.2024, 0, 0.6173], ["Se", "2n", 0.2062, 0.5, 0.6187], ["Se", "4o", 0.3003, 0.25, 0.125]], "relaxed_in": "r²SCAN", "before_relaxation": {"source": "a calculated one from the Alexandria database", "space_group": "P2/m", "cell": {"a": 4.96, "b": 7.431, "c": 5.909, "beta": 90.05}, "sites": [["Ni", "1a", 0, 0, 0], ["Co", "2l", 0.5, 0.2516, 0.5], ["Ir", "1b", 0, 0.5, 0], ["Se", "2m", 0.222, 0, 0.6255], ["Se", "2n", 0.2235, 0.5, 0.6201], ["Se", "4o", 0.2901, 0.2457, 0.1347]]}}, "notes_on_the_results": {"notes": ["Through its 6 Se, Ni shares edges with 2 Ir, and corners with 8 Co. Through its 6 Se, Co shares edges with 2 Co, and corners with 4 Ni and 4 Ir. Through its 6 Se, Ir shares edges with 2 Ni, and corners with 8 Co.", "The formation energy is relative to ferromagnetic fcc Ni, ferromagnetic fcc Co (lower in r²SCAN than its usual form), fcc Ir and trigonal Se."]}, "run_times": {"relaxation_and_ground_state": ["The learned potential PET-OMat, first guess at the structure, which DFT may not use (12 atoms): 8 s on 4 vCPUs (Intel Xeon).", "r²SCAN single point, 2 runs (12 atoms): 18 s (200 k-points, light settings) and 20 s (54 k-points, spin-polarised) on 4 vCPUs (AMD EPYC).", "r²SCAN single point, 32 runs (spin-polarised): from 10 s (12 atoms, 200 k-points, light settings) to 52 s (24 atoms, 112 k-points, light settings) on 16 vCPUs (AMD EPYC), summing to 14 min.", "r²SCAN relaxation, 2 runs (12 atoms, 180 k-points, spin-polarised): 28 s (5 steps) and 43 s (8 steps) on 16 vCPUs (AMD EPYC).", "r²SCAN single point with band energies, 3 runs (12 atoms, 420 k-points, spin-polarised): from 33 s (bands at 45 k-points) to 43 s (bands at 301 k-points) on 16 vCPUs (AMD EPYC), summing to 1.9 min.", "r²SCAN single point with density of states (12 atoms, 90 k-points, 720-point k-mesh for the density of states, spin-polarised): 36 s on 16 vCPUs (AMD EPYC).", "r²SCAN+SOC single point with density of states (12 atoms, 90 k-points, 720-point k-mesh for the density of states): 1.7 min on 16 vCPUs (AMD EPYC).", "Together these used 5.2 vCPU-hours."]}}